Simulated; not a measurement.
{"formula": "Cr4ZnC2P", "space_group": "P-6m2", "property": "magnetic moments under pressure", "method": {"name": "r²SCAN, from cells of slightly less and more volume with the shape and atoms relaxed, at 0 K", "program": "dft", "known_error": "In our tests of r²SCAN on three strongly magnetic metals, the net moment's fall with pressure was within 12% of the measured one in two of them, but three times too small in YFe₂, and in 29 crystals whose d ln m/d ln V was 1 or more, another meta-GGA found no magnetic order in half, and typically differed by a factor of two in the rest."}, "notes": ["r²SCAN can give V, Cr or Mn moments that are too large, or that the real metal lacks, and may then make it far too soft. In one test, on ten metals in which a third or more of the atoms were of those elements and had at least 1 μB, three bulk moduli were 24 to 43% below the measured ones, and the rest within 18%.", "The remaining notes are on the crystal's structure and ground state.", "r²SCAN puts the magnetic metals Cr, Fe and Co too low in energy beside many of their compounds, so one that has been made can seem unstable, most of all where that element is among its competing phases.", "r²SCAN can give a metal moments that are too large, or that the real one lacks, and can choose the wrong order."], "structure": {"cell": {"a": 3.024, "c": 11.654}, "sites": [["Cr", "2g", 0, 0, 0.357], ["Cr", "2h", "1/3", "2/3", 0.1805], ["Zn", "1a", 0, 0, 0], ["C", "2i", "2/3", "1/3", 0.2632], ["P", "1d", "1/3", "2/3", 0.5]], "relaxed_in": "r²SCAN", "starting_structure": "a calculated one from the Open Quantum Materials Database"}, "values": {"log_moment_slope_with_log_volume": 1.67, "hydrostatic_bulk_modulus_GPa": 125}, "ground_state": {"method": "r²SCAN", "program": "dft", "energy_above_hull_meV_per_atom": 93, "magnetic_order": "antiferromagnetic"}, "notes_on_the_results": {"notes": ["With 2% less and more volume (steps of 0.02 in ln V), and the shape and atoms relaxed, in the same magnetic order, the pressure changes by +2.56 and −2.42 GPa, which is a bulk modulus of 125 GPa. Each 1% of volume changes a by 0.31% and c by 0.38%.", "The integral of the spin density's size, which is 1.19 μB per atom, changes by −3.51% when squeezed and by +3.16% when stretched, so d ln m/d ln V is 1.67."]}, "run_times": {"this_property": ["r²SCAN relaxation in a fixed cell, 5 runs (16 atoms, 768 k-points, spin-polarised): from 27 s (1 step) to 99 s (4 steps) on 16 vCPUs (Intel Xeon), summing to 4.0 min."]}}